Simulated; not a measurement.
{"formula": "AgGeF5", "space_group": "C2/c", "property": "effective masses", "method": {"name": "r²SCAN without spin–orbit coupling or phonons, as the bare bands' conductivity masses, averaged over each edge's carriers at 300 K", "program": "The DFT code and BoltzTraP2 26.3.1", "known_error": "We have no test on bands as narrow as its holes', whose masses depend strongly on the functional, and whose real carriers often hop as small polarons, while in our tests the electrons' masses of 12 semiconductors were 8% off HSE06's."}, "notes": ["A carrier's mass is the harmonic mean over directions.", "The distance to the next band is the least at one k-point, among the states within 0.1 eV of the edge.", "A density-of-states mass gives the effective density of states at 300 K, and can lie under the conductivity mass where a band isn't parabolic.", "Values are capped at 50 mₑ. A heavier mass is only rough, and the interpolation's noise can make it far too light.", "Coordinates of k are in the reciprocal axes of the conventional cell.", "The remaining notes are on the crystal's structure and ground state.", "r²SCAN puts Cu's and Ag's filled d levels too high, so such a compound's gap is typically 1 to 2 eV too narrow, and can close."], "caution": "The crystal's structure or ground state is in some doubt; see the notes after the results.", "values": {"electron_mass_mₑ": 0.53, "electron_masses_by_direction_mₑ": {"along [101]": 0.52, "across that direction": 0.54}, "electron_density_of_states_mass_mₑ": 0.53, "effective_density_of_conduction_states_at_300_K_per_cm3": 9.7e+18, "conduction_bottom_at": "Γ", "distance_to_the_next_conduction_band_eV": 3.23, "hole_mass_mₑ": 50, "hole_masses_by_direction_mₑ": {"at 18° from the normal to the ab plane": 32, "at 18° from a": 47, "along b": "over 50"}, "hole_density_of_states_mass_mₑ": 39, "effective_density_of_valence_states_at_300_K_per_cm3": 6e+21, "valence_top_at": "zone-boundary point k = (0.5, 0.5, 0)", "distance_to_the_next_valence_band_eV": 0.0}, "structure": {"cell": {"a": 8.725, "b": 6.574, "c": 7.499, "beta": 112.76}, "sites": [["Ag", "4e", 0, 0.478, 0.25], ["Ge", "4a", 0, 0, 0], ["F", "4e", 0, 0.05, 0.25], ["F", "8f", 0.0641, 0.2564, 0.9979], ["F", "8f", 0.2082, 0.0794, 0.6059]], "relaxed_in": "r²SCAN", "starting_structure": "a calculated one from the Alexandria database"}, "ground_state": {"method": "r²SCAN", "program": "dft", "energy_above_hull_meV_per_atom": 18, "magnetic_order": "none"}, "notes_on_the_results": {"notes": ["Holes, whose edge lies at the zone-boundary point k = (0.5, 0.5, 0): 31.9 mₑ at 18° from the normal to the ab plane, 47.3 at 18° from a and 130 along b, with a harmonic mean of 50.0. Their density-of-states mass, with all bands and valleys, is 38.5 mₑ. At the edge's own wavevector, the next band lies 0.07 eV lower. Among the states within 0.1 eV of the edge, that vertical distance falls to zero.", "The remaining notes are on the crystal's structure and ground state.", "The crystal lies 18 meV per atom above another structure of this formula, one from Alexandria in space group C2/c too but with its atoms arranged differently."]}, "run_times": {"this_property": ["r²SCAN single point with band energies, 5 runs (14 atoms, 48 k-points): from 8 s (bands at 82 k-points) to 17 s (bands at 320 k-points) on 16 vCPUs (AMD EPYC), summing to 54 s.", "r²SCAN single point with band energies (14 atoms, 48 k-points, bands at 1 k-point): 7 s on 4 vCPUs (AMD EPYC).", "BoltzTraP2, band interpolation and Boltzmann transport (14 atoms, 5 bands, 319 irreducible k-points): 9 s on 4 vCPUs (AMD EPYC).", "Together these used 15 vCPU-minutes."]}}